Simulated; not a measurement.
{"formula": "C30H22", "space_group": "P-1", "property": "spin–orbit splittings at the band edges", "method": {"name": "r²SCAN with spin–orbit coupling", "program": "dft", "known_error": "In our tests on 11 semiconductors with no atom heavier than tellurium, r²SCAN's split-off energies were typically 5% under the measured ones (in Carrier and Wei, arXiv:cond-mat/0403409), while its gaps are usually too narrow, and its spin splittings have had only one test against measurement (Sakano et al., arXiv:1205.3005)."}, "notes": ["The bands, and so the gap, were made self-consistent with spin–orbit coupling, with no atom moved.", "The crystal has an inversion, which with time reversal keeps every level twofold, so no band's spins are split.", "Coordinates of k are in the reciprocal axes of the conventional cell.", "The remaining notes are on the crystal's structure and ground state.", "In a crystal of molecules, the gap in r²SCAN+rVV10 was typically 35 to 45% narrower than by G₀W₀ in our tests."], "values": {"r²SCAN_gap_without_the_coupling_eV": 3.19, "r²SCAN_gap_with_the_coupling_eV": 3.19, "valence_top_at": "near k = (0.42, −0.08, 0.42)", "conduction_bottom_at": "near k = (0.46, 0.08, 0)", "valence_spin_splitting_meV": 0, "valence_spin_splitting_coefficient_α_eV_Å": 0, "conduction_spin_splitting_meV": 0, "conduction_spin_splitting_coefficient_α_eV_Å": 0}, "structure": {"cell": {"a": 5.728, "b": 7.263, "c": 11.744, "alpha": 83.53, "beta": 89.46, "gamma": 82.98}, "sites": [["C", "2i", 0.0044, 0.1117, 0.2563], ["C", "2i", 0.0212, 0.7486, 0.9756], ["C", "2i", 0.0087, 0.0463, 0.3805], ["C", "2i", 0.1632, 0.8656, 0.5526], ["C", "2i", 0.1708, 0.2752, 0.0904], ["C", "2i", 0.1778, 0.9067, 0.4338], ["C", "2i", 0.1882, 0.9114, 0.8106], ["C", "2i", 0.2001, 0.8431, 0.9261], ["C", "2i", 0.1847, 0.2051, 0.2055], ["C", "2i", 0.2464, 0.371, 0.6356], ["C", "2i", 0.2927, 0.4218, 0.7431], ["C", "2i", 0.3158, 0.7425, 0.2636], ["C", "2i", 0.3609, 0.7969, 0.3713], ["C", "2i", 0.4173, 0.2633, 0.5791], ["C", "2i", 0.487, 0.6349, 0.2073], ["H", "2i", 0.0285, 0.6948, 0.0655], ["H", "2i", 0.0753, 0.4143, 0.596], ["H", "2i", 0.144, 0.7832, 0.2249], ["H", "2i", 0.1597, 0.5064, 0.7871], ["H", "2i", 0.2858, 0.754, 0.5951], ["H", "2i", 0.3099, 0.3494, 0.0519], ["H", "2i", 0.3263, 0.9872, 0.772], ["H", "2i", 0.3472, 0.8669, 0.9777], ["H", "2i", 0.3335, 0.2261, 0.257], ["H", "2i", 0.376, 0.222, 0.4964], ["H", "2i", 0.4472, 0.5937, 0.1244]], "relaxed_in": "r²SCAN+rVV10", "starting_structure": "a measured one from the Crystallography Open Database"}, "ground_state": {"method": "r²SCAN+rVV10", "program": "dft", "energy_above_hull_meV_per_atom": 156, "magnetic_order": "none"}, "notes_on_the_results": {"notes": ["Without the coupling, neither edge is a threefold level that lies clear of the other bands, so no split-off energy is given."]}, "run_times": {"this_property": ["r²SCAN single point, 2 runs (52 atoms): 6 s (24 k-points) and 23 s (96 k-points) on 16 vCPUs (Intel Xeon).", "r²SCAN single point with band energies, 3 runs (52 atoms, 24 k-points): from 12 s (bands at 15 k-points) to 24 s (bands at 61 k-points) on 16 vCPUs (Intel Xeon), summing to 57 s.", "r²SCAN+SOC single point with band energies (52 atoms, 24 k-points, with a search for the band edges over many further k-points): 55 s on 16 vCPUs (Intel Xeon).", "Together these used 38 vCPU-minutes."]}}